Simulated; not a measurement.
{"formula": "Ti4NbZn3", "space_group": "Pmmm", "property": "orbital make-up of the electronic states", "method": {"name": "r²SCAN, with Löwdin's projections of the states", "program": "our DFT code", "known_error": "In our tests on 61 crystals, our DFT code and VASP agreed within 0.05 eV on a centre and 1 point on a share nine times in ten, but another choice of orbitals often changes a share by 10 to 60% of itself, and typically moves a centre by 0.1 eV, or by 0.3 for an early metal's d and 0.7 for a metal's p."}, "notes": ["Our DFT code projects the states on free atoms' orbitals, made orthogonal by Löwdin's method, and our own script averages over energy, so counts and shares are approximate.", "A shell's centre is the mean energy of the middle 80% of its filled states, over all its element's atoms, and its marks are the means around their 10% and 90% points. Its count includes its share of the bonds, so a formally empty shell has one too.", "In our tests against measurement (in arXiv:1505.05245 and arXiv:2007.11150), r²SCAN put the d states of Zn and Cd 1.6 to 3.2 eV too high.", "Energies are from the Fermi level, and states are counted down to −17 eV. A shell may have gaps between its marks, so its centre is a mean and needn't be a level. Weight in a distant band can pull a mark far out, and the centre too.", "Densities of states are of both spins, and are converged to about 5%, except beside narrow peaks and in dips. Those at the Fermi level are averaged over about 0.1 eV, so beside a steep edge they take in its tail.", "The rest of the states lies in shells that aren't named, such as most elements' outer s, or in no orbital, as between the atoms. Most metals' empty p shells aren't projected on, so their neighbours' counts and shares take in part of that weight.", "The remaining notes are on the crystal's structure and ground state.", "r²SCAN can give a metal moments that are too large, or that the real one lacks, and can choose the wrong order."], "caution": "The crystal's structure or ground state is in some doubt; see the notes after the results.", "values": {"filled_shells": {"Ti 3d": {"electrons_per_atom": 3.1, "centre_eV": -1.34, "lower_mark_eV": -3.8, "upper_mark_eV": -0.3}, "Nb 4d": {"electrons_per_atom": 4.6, "centre_eV": -1.64, "lower_mark_eV": -3.1, "upper_mark_eV": -0.5}, "Zn 3d": {"electrons_per_atom": 9.9, "centre_eV": -7.22, "lower_mark_eV": -7.5, "upper_mark_eV": -7.0}}, "states_at_the_fermi_level_per_eV_per_atom": 0.7, "mean_states_per_eV_per_atom_in_ranges_from_the_fermi_level": {"−1.5 to 0 eV": 1.02, "−0.3 to 0 eV": 0.73, "0 to 0.3 eV": 0.68, "0 to 1.5 eV": 0.87}, "shares_at_the_fermi_level_percent": {"Ti 3d": 73, "Nb 4d": 10, "Zn 3d": 1, "the rest": 16}, "states_at_the_fermi_level_per_eV_per_atom_of_its_element": {"Ti 3d": 1.02, "Nb 4d": 0.59, "Zn 3d": 0.015}}, "structure": {"cell": {"a": 2.918, "b": 3.607, "c": 12.1}, "sites": [["Ti", "2q", 0, 0, 0.133], ["Ti", "2q", 0, 0, 0.3797], ["Nb", "1f", 0.5, 0.5, 0], ["Zn", "1h", 0.5, 0.5, 0.5], ["Zn", "2t", 0.5, 0.5, 0.2546]], "relaxed_in": "r²SCAN", "starting_structure": "a calculated one from the Alexandria database"}, "ground_state": {"method": "r²SCAN", "program": "our DFT code", "energy_above_hull_meV_per_atom": 27, "magnetic_order": "antiferromagnetic", "kind_of_order_is_decided_in_this_method": false}, "notes_on_the_results": {"notes": ["Within 1.5 eV of the Fermi level the density of states, per eV and atom and averaged over about 0.1 eV, is highest (1.35) at the upper end of that range. Within 1.5 eV of the Fermi level it is lowest (0.65) at +0.15 eV.", "The remaining notes are on the crystal's structure and ground state.", "The crystal's relaxation began in space group P4/mmm with 8 atoms in the primitive cell, and didn't keep that symmetry.", "The magnetic order is undecided, since a start with parallel spins from this structure ends lower.", "Against the structure on which the magnetic orders were first compared, the lowest one's relaxation strains the crystal by up to 11.0%.", "Relaxed from the crystal's structure, a start with parallel spins ends as low or lower, so the magnetic order is in doubt."]}, "run_times": {"this_property": ["Our DFT code, r²SCAN single point with density of states (16 atoms, 180 k-points, 1,188-point k-mesh for the density of states, spin-polarised): 56 s on 16 vCPUs (AMD EPYC)."]}}